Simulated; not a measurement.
{"formula": "Sr(HF2)2", "space_group": "Fddd", "property": "orbital make-up of the electronic states", "method": {"name": "r²SCAN, with Löwdin's projections of the states", "program": "our DFT code", "known_error": "In our tests on 61 crystals, our DFT code and VASP agreed within 0.05 eV on a centre and 1 point on a share nine times in ten, but another choice of orbitals often changes a share by 10 to 60% of itself, and typically moves a centre by 0.1 eV, or by 0.3 for an early metal's d and 0.7 for a metal's p."}, "notes": ["Our DFT code projects the states on free atoms' orbitals, made orthogonal by Löwdin's method, and our own script averages over energy, so counts and shares are approximate.", "A shell's centre is the mean energy of the middle 80% of its filled states, over all its element's atoms, and its marks are the means around their 10% and 90% points. Its count includes its share of the bonds, so a formally empty shell has one too.", "What a shell has below the lowest energy that is counted, as in the 2s bands of N, O and F, is left out, so its count can be short.", "Energies are from the valence-band top, and states are counted down to −12 eV. A shell may have gaps between its marks, so its centre is a mean and needn't be a level. Weight in a distant band can pull a mark far out, and the centre too.", "The shares of the highest filled and the lowest empty state are means over any states that are degenerate with them. Those within 0.3 eV can differ, since a flatter band nearby can outweigh that state.", "The empty d shell of Sr is projected on for the shares, and not for the counts.", "The d shell of Sr is wide enough to take in part of the neighbours' states, so its weight in the filled states can be too high.", "The remaining notes are on the crystal's structure and ground state.", "The gap of a halide in r²SCAN is typically 25 to 35% too narrow, by our tests."], "caution": "Some of these results are doubtful; see the notes after them.", "values": {"filled_shells": {"H 1s": {"electrons_per_atom": 0.3, "centre_eV": -4.83, "lower_mark_eV": -5.1, "upper_mark_eV": -4.6}, "F 2p": {"electrons_per_atom": 5.7, "centre_eV": -1.05, "lower_mark_eV": -4.1, "upper_mark_eV": -0.2}}, "shares_within_0.3_eV_of_the_valence_band_top_percent": {"F 2p": 99, "the rest": 1}, "shares_within_0.3_eV_of_the_conduction_band_bottom_percent": {"H 1s": 10, "F 2p": 1, "Sr 4d": 1, "the rest": 88}, "shares_of_the_highest_filled_state_percent": {"F 2p": 100}, "shares_of_the_lowest_empty_state_percent": {"H 1s": 9, "the rest": 90}}, "structure": {"origin_choice": 2, "cell": {"a": 5.701, "b": 10.721, "c": 11.278}, "sites": [["Sr", "8a", 0.125, 0.125, 0.125], ["H", "16g", 0.125, 0.125, 0.5022], ["F", "32h", 0.0299, 0.3083, 0.9964]], "relaxed_in": "r²SCAN", "starting_structure": "a calculated one, made by putting other elements into a structure from the Materials Project or the Crystallography Open Database and relaxing it with the learned potential PET-OMat"}, "ground_state": {"method": "r²SCAN", "program": "our DFT code", "energy_above_hull_meV_per_atom": 0, "magnetic_order": "none"}, "notes_on_the_results": {"notes": ["The rest of the states lies in shells that aren't named, such as most elements' outer s, or in no orbital, as between the atoms. At the conduction-band bottom it is so large that the named shells are a poor description. Most metals' empty p shells aren't projected on, so their neighbours' counts and shares take in part of that weight."]}, "run_times": {"this_property": ["Our DFT code, r²SCAN single point with density of states, 2 runs (14 atoms, 6×6×6 k-mesh, 12×12×12 k-mesh for the density of states): 18 to 20 s each on 16 vCPUs.", "Of these, the runs added for the analysis of the shells (methods run: r²SCAN) used 5.3 vCPU-minutes.", "Of these, the runs added for the analysis of the band edges (methods run: r²SCAN) used 4.8 vCPU-minutes.", "A calculation may also rest on runs that weren't added for it."]}}